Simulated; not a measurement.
{"formula": "GeSi", "space_group": "F-43m", "property": "a dopant's or impurity's charge states, levels and formation energy", "of": {"defect": "Zr on Ge's site"}, "series": ["Guests on Ge's site in GeSi (F-43m)", "Zr on Ge's site in different crystals"], "results": {"r²SCAN": {"method": {"name": "r²SCAN supercell at one k-point, searched from several starting structures in PBEsol, corrected for its size, and set against HSE06's band edges, with the energies of the states that are stable or nearly so from a larger supercell of 128 atoms at four k-points", "program": "VASP 6.6.1 for the supercells and the alignment of the band edges, and our DFT code for the host's permittivities, gap in HSE06 and competing phases, with our own scripts for the search, the relaxations and the size correction", "known_error": "As it's run here, against 33 measured levels of 4d and 5d metals on a site (21 in Si or Ge), this method was 0.18 eV off on average, or 14% of the gap (35% at worst), and mostly too high, where guessing mid-gap is 26% off. Any that it didn't find in the gap (5) count as at its edge. That passed our mark. The tests of the method as it's run here weren't blind: the calculation, and our rules for which values count, were refined after results on those cases had been seen, though nothing was fitted to them. Formation energies were checked only for 8 interstitial 3d metals in Si, and were 0.43 eV (16%) from measured ones on average, and mostly too low.", "formation_energies": "They are VASP's, all lowered by 0.01 eV, which is our DFT code's difference from it on single points at a charge of 0, each with its own elements. That is because VASP's PAW files here are lighter."}, "values": {"host_band_gap_in_HSE06_eV": 1.09, "stable_charges": [0], "transition_levels": [], "formation_energy_with_fermi_level_at_valence_band_top_eV": {"+2": 4.88, "0": 4.15, "-1": 5.57, "-3": 8.28}, "formation_energy_with_fermi_level_in_mid_gap_eV": 4.15, "growth_for_these_energies": {"favours_the_defect": "most", "chemical_potentials_from_elements_at_0_K_eV": {"Zr": -1.99, "Ge": 0.0}, "in_equilibrium_with": ["the phases into which the crystal would decompose, in its place", "elemental Ge", "elemental Si", "solid ZrSi₂ from the Materials Project"]}}, "bader_charges": {"method": "Bader's partition of r²SCAN's density in our DFT code, on VASP's structures and spins, in units of e. They are usually much smaller than formal charges.", "by_the_cell's_charge": {"0": {"guest": 1.38, "atom_that_it_replaces": -0.34, "nearest_neighbours": [{"element": "Si", "count": 4, "mean_charge": -0.01, "in_the_perfect_crystal": 0.34}]}}}, "second_code": {"method": "Our DFT code repeated the stable states in r²SCAN as single points on VASP's structures and spins, with its own PAW files and its own energies of the elements. It then searched each for a lower electronic state, with the spin free and the atoms held. The structures, the band edges, any change in a larger supercell and any hydrogen-like estimate are taken from the first calculation, so those aren't checked.", "formation_energy_from_the_elements_in_mid_gap": {"VASP_eV": 2.17, "dft_eV": 2.16, "difference_as_percent": -0.2}, "search_by_charge": {"0": "It found no state more than 0.05 eV lower."}}}, "HSE06": {"method": {"name": "HSE06 supercell at one k-point, with the atoms relaxed from where r²SCAN left them after a search in PBEsol, and corrected for its size, with r²SCAN's changes of energy in a larger supercell of 128 atoms at four k-points", "program": "Our DFT code, after the semilocal runs in VASP 6.6.1, with our own scripts for the search, the relaxations and the size correction", "known_error": "As it's run here, against 33 measured levels of 4d and 5d metals on a site (21 in Si or Ge), this method was 0.12 eV off on average, or 10% of the gap (32% at worst), and mostly too high, where guessing mid-gap is 26% off. Any that it didn't find in the gap (6) count as at its edge. That passed our mark. The tests of the method as it's run here weren't blind: the calculation, and our rules for which values count, were refined after results on those cases had been seen, though nothing was fitted to them."}, "values": {"host_band_gap_eV": 1.09, "stable_charges": [0], "transition_levels": []}}, "DD-RSH-CAM": {"method": {"name": "DD-RSH-CAM supercell at one k-point, with the atoms relaxed from where r²SCAN left them after a search in PBEsol, and corrected for its size, with r²SCAN's changes of energy in a larger supercell of 128 atoms at four k-points", "program": "Our DFT code, after the semilocal runs in VASP 6.6.1, with our own scripts for the search, the relaxations and the size correction", "known_error": "As it's run here, against 31 measured levels of 4d and 5d metals on a site (21 in Si or Ge), this method was 0.17 eV off on average, or 13% of the gap (32% at worst), and mostly too high, where guessing mid-gap is 25% off. Any that it didn't find in the gap (6) count as at its edge. That passed our mark. It gave no value for 2 more. The tests of the method as it's run here weren't blind: the calculation, and our rules for which values count, were refined after results on those cases had been seen, though nothing was fitted to them."}, "values": {"host_band_gap_eV": 1.01, "stable_charges": [0], "transition_levels": []}}}, "formation_energy_from_the_elements_in_mid_gap": {"about": "The guest comes from its element at 0 K, and any atom that it replaces returns to its own, so no compound limits their chemical potentials. The Fermi level is in the middle of HSE06's gap, and each method has its own lowest charge there. The elements have r²SCAN's structures and magnetic orders in each method, but for weak moments and moves worth under 0.05 eV, and any change that r²SCAN found in a larger supercell is added in each. Unless it's noted otherwise, the r²SCAN and rev-vdW-DF2 values are VASP's, shifted by our DFT code's difference from it on single points in r²SCAN. The HSE06 value comes from the same code and supercells as its levels, with no dispersion forces. The rev-vdW-DF2 value comes from single points in VASP on r²SCAN's structures and spins, at each charge within 0.5 eV of the lowest in r²SCAN. HSE06's and rev-vdW-DF2's formation energies haven't been checked against measurements. HSE06's value rests on elemental Zr, and a hybrid is poorly suited to a metal with partly filled d bands.", "r²SCAN": {"program": "VASP, shifted towards our DFT code", "charge": 0, "energy_eV": 2.16}, "HSE06": {"program": "our DFT code", "charge": 0, "energy_eV": 2.29, "by_charge_with_fermi_level_at_valence_band_top_eV": {"0": 2.29}}, "rev-vdW-DF2": {"program": "VASP, shifted towards our DFT code", "charge": 0, "energy_eV": 2.07}, "agreement": {"on_the_sign": "they agree", "spread_eV": 0.22, "spread_as_percent_of_the_mean_size": 10}}, "explaining_quantities": {"about": "These are for the first supercell, and the charges that came out stable, except those whose energy is only an estimate. Each functional relaxes from the last one's structure, and stops once it's predicted to gain under 8 meV more (16 in r²SCAN, after its first step), so distances may be a few hundredths of an Å off its own minimum, or still the last one's. One k-point can split bonds that should be equal, by as much as 6% for a soft centre in a narrow gap, and so a splitting of that size doesn't show a real distortion. A guest's move off its site may be false too. Orbitals are Kohn–Sham ones at the supercell's one k-point, which misses the band edges, and count from that functional's own valence-band top with no correction for the cell's charge, so they aren't transition levels. The nearest atoms needn't all be bonded.", "host_band_edges_on_r²SCAN's_structure_with_the_mean_potentials_aligned": {"r²SCAN": {"valence_band_top_eV": 0.0, "conduction_band_bottom_eV": 0.78}, "HSE06": {"valence_band_top_eV": -0.21, "conduction_band_bottom_eV": 0.89}}, "host_static_permittivity_in_r²SCAN_principal_values": [13.0, 13.0, 13.0], "r²SCAN": {"moments_and_shares": "within VASP's atomic spheres", "nearest_atoms_of_the_replaced_atom_Å": {"Si": [2.4, 2.4, 2.41, 2.4]}, "by_charge": {"0": {"nearest_atoms_Å": {"Si": [2.52, 2.53, 2.54, 2.88]}, "guest_off_its_site_Å": 0.97, "largest_move_of_a_host_atom_Å": 0.5, "the_cell's_moment_μB": 0, "highest_filled_orbital": {"eV": -0.12, "percent_on_the_guest": 17}, "lowest_empty_orbital": {"eV": 1.19, "percent_on_the_guest": 25}}}}, "HSE06": {"moments_and_shares": "Hirshfeld's and Voronoi's, in our DFT code", "nearest_atoms_of_the_replaced_atom_Å": {"Si": [2.4, 2.4, 2.41, 2.4]}, "by_charge": {"0": {"nearest_atoms_Å": {"Si": [2.52, 2.52, 2.53, 2.87]}, "guest_off_its_site_Å": 0.96, "largest_move_of_a_host_atom_Å": 0.49, "the_cell's_moment_μB": 0, "highest_filled_orbital": {"eV": -0.2, "percent_on_the_guest": 11}, "lowest_empty_orbital": {"eV": 1.53, "percent_on_the_guest": 11}}}}, "DD-RSH-CAM": {"moments_and_shares": "Hirshfeld's and Voronoi's, in our DFT code", "nearest_atoms_of_the_replaced_atom_Å": {"Si": [2.4, 2.4, 2.41, 2.4]}, "by_charge": {"0": {"nearest_atoms_Å": {"Si": [2.52, 2.52, 2.53, 2.85]}, "guest_off_its_site_Å": 0.97, "largest_move_of_a_host_atom_Å": 0.53, "the_cell's_moment_μB": 0, "highest_filled_orbital": {"eV": -0.18, "percent_on_the_guest": 10}, "lowest_empty_orbital": {"eV": 1.43, "percent_on_the_guest": 12}}}}}, "structure": {"host": {"relaxed_in": "r²SCAN", "relaxed_by": "our DFT code", "cell": {"a": 5.547}, "sites": [["Ge", "4a", 0, 0, 0], ["Si", "4c", 0.25, 0.25, 0.25]], "starting_structure": "a calculated one from the Materials Project"}, "defect_in_r²SCAN": {"supercell_vectors_Å": [[-8.32, 0.0, 8.32], [0.0, 8.32, 8.32], [-8.32, 8.32, 0.0]], "the_16_nearest_atoms_from_the_guest_by_charge_Å": {"0": [["Si", -2.19, -0.86, 0.93], ["Si", 0.93, -0.86, -2.18], ["Si", 0.87, 2.21, 0.88], ["Si", -1.62, 1.75, -1.61], ["Ge", 2.26, -2.18, -0.58], ["Ge", -0.59, -2.18, 2.26], ["Ge", 2.25, 0.71, 2.26], ["Si", 0.82, -3.52, 0.83], ["Si", 3.6, -0.73, 0.84], ["Si", 0.84, -0.73, 3.6], ["Ge", -0.57, -2.22, -3.39], ["Ge", -3.39, -2.22, -0.57], ["Ge", 2.29, 0.64, -3.37], ["Ge", -3.37, 0.64, 2.29], ["Ge", 2.27, 3.45, -0.56], ["Ge", -0.56, 3.45, 2.28]]}}}, "notes": {"on all the methods": ["Charges from +2 to −4 were calculated, in a supercell of 54 atoms whose images lie 11.8 Å apart. There, at one mean-value k-point, away from Γ, VASP relaxed 81 defect structures with PBEsol, and then, with r²SCAN, the best at each charge that the defect held. A relaxation stops, often at its first step in the second functional, once it is predicted to gain under 4 meV more in the first or 8 meV in the second (16 after its first step), and that gain is counted. One that runs out of steps may have up to 50 meV left. The size correction (after Kumagai and Oba) uses a static permittivity of 13.0. Of the structures in PBEsol, 36 began from random distortions, at charges of +2, 0 and −1, and five of these came to no usable end. Where PBEsol left other forms near the best there, the lowest few were relaxed in r²SCAN too. Next, five in PBEsol began from the best structure of a nearby charge. Of the forms from PBEsol, the best with the guest on its site was also relaxed in r²SCAN, however high it lay, at −1 and −4. That stage lowered the first supercell's own state by 0.10 eV at −1, 0.35 eV at −2 and 0.12 eV at −3. Since the first supercell's size can decide between close structures, one more of them, at a charge of 0, was relaxed in r²SCAN in a larger one too. No clearly lower state came of that.", "An electron that might trap itself beside it wasn't sought.", "At a charge of +2 the larger supercell changed the energy by far more than is usual, so the two cells may have relaxed to different structures, and the energies and levels there are less sure.", "Only the nearest neighbours are listed, so longer bonds may be left out.", "Every value leaves out spin–orbit coupling, which in r²SCAN narrows the host's gap by 0.06 eV (7%).", "The host was relaxed with its symmetry kept. On a coarser k-mesh that both codes took, VASP's gap with the supercell's PAW files differs from our DFT code's in HSE06 by +0.009 eV (+0.9%), and in DD-RSH-CAM by +0.058 eV (+5.8%). The conduction-band bottom is set by our DFT code's gap, so depths below it from VASP's cells would change by as much against VASP's own.", "DD-RSH-CAM's share of exact exchange comes from the electronic permittivity in r²SCAN, and wasn't made self-consistent. Fitted to the screening in the random-phase approximation on r²SCAN's bands, its inverse range is 1.22 Å⁻¹.", "The search can still miss a lower structure. In 91 settled defects of a random sample, twelve further random starting structures at each charge that they held lowered the least energy at some Fermi level by over 0.1 eV in 11, in r²SCAN's first supercell. The median of those falls was 0.4 eV (17% of the gap), and the largest 1.9 eV. Counting unstable charges too, 27 of 424 states fell by over 0.1 eV. This record's values include no such further random structures.", "At a charge of −1, −2 and −3, the search's last stage replaced its earlier state, for a gain of under 0.5 eV. That earlier state could still be the lower in a larger supercell or a hybrid.", "To scale any error here, 0.1 eV is 9.1% of this crystal's gap in HSE06. The tests and other runs of ours that the methods' notes cite mostly used earlier builds of the programs."], "on r²SCAN": ["Aligned by the mean electrostatic potential, HSE06's valence-band top lies 0.21 eV below r²SCAN's, and its conduction-band bottom 0.11 eV above r²SCAN's, whose gap is 0.78 eV with the supercell's settings. Unless it is said below, a deep level stays put while those edges move, so its depth changes by that edge's shift.", "With r²SCAN, VASP also relaxed the states that are stable or nearly so in a larger supercell, of 128 atoms whose images lie 15.7 Å apart, and corrected them likewise. That changed their energies by +0.85 eV at +2 and +0.31 eV at 0. In that cell they and the perfect crystal were last relaxed with four k-points in place of one, which by itself changed their energies by up to 0.43 eV. The results include those changes, while the structures are the first cell's. Any other charge takes the change of the nearest one that was repeated. Counting from the valence-band top, the first cell alone gave no level in the gap. A still larger cell might move the formation energy by up to as much again, either way.", "The defect is neutral at every Fermi level, with no level in the gap. No positive state was found to be stable in the gap (though the crossing (+2/0) lies only 0.37 eV inside the valence band). No negative state was found to be stable in the gap (though the crossing (0/−2) lies only 0.16 eV inside the conduction band).", "At a charge of 0, it has 4 Si at 2.52 to 2.88 Å, where Ge had 4 Si at 2.40 Å, and lies 1.0 Å off the site.", "At a charge of +2 it or the atoms near it can rearrange, but the best such structure that was found misses being stable by 0.73 eV where it comes nearest: it has 4 Si at 2.60 to 2.75 Å, where Ge had 4 Si at 2.40 Å, and lies 0.9 Å off the site.", "These energies put the crystal 14 meV per atom above its competing phases of other formulas, which is within the functional's error, so it is taken as level with them, which narrows the chemical potentials' range or fixes them.", "Where Zr has a partly filled d or f shell, its levels are less sure, since r²SCAN misplaces such a shell.", "With the Fermi level at the valence-band top, the formation energy is 10.31 eV at a charge of −4. By these runs that charge is never stable, and in a larger cell the defect may not keep it.", "The chemical potentials rest on energies at 0 K in r²SCAN, by our DFT code, of the elements, the host and any competing phases, each relaxed within its symmetry and searched for lower magnetic states in small cells. Those phases were picked from lists of known and predicted crystals by earlier calculations and learned potentials' estimates, so one may have been missed. Unmeasured cells that seem to be only the host with a little of the guest weren't counted."], "on HSE06": ["Our DFT code then relaxed the perfect cell and seven of the defect's structures in HSE06, on the same lattice. The perfect cell's atoms hardly moved. The valence-band top is the perfect cell's highest level, moved by HSE06's step from its k-point to the true top, and the gap of 1.1 eV is HSE06's by our DFT code.", "At each structure's end our DFT code searched for a lower electronic state, with the net spin free. The atoms were held in that search, so it can miss a state that is lower only once they have moved. For the states that count it found none more than 0.03 eV lower.", "With r²SCAN, VASP also relaxed the states that are stable or nearly so in a larger supercell, of 128 atoms whose images lie 15.7 Å apart, and corrected them likewise. That changed their energies by +0.85 eV at +2 and +0.31 eV at 0. In that cell they and the perfect crystal were last relaxed with four k-points in place of one, which by itself changed their energies by up to 0.43 eV. HSE06 wasn't run in that cell, and its energies at those charges are given the same changes. Any other charge takes the change of the nearest one that was repeated.", "The defect is neutral at every Fermi level, with no level found in the gap. No positive state was found to be stable in the gap (though the crossing (+2/0) lies only 0.42 eV inside the valence band). No negative state was found to be stable in the gap (though the crossing (0/−2) lies only 0.09 eV inside the conduction band).", "Counting from the valence-band top, the study from r²SCAN's energies, in the same gap, has no level in the gap.", "At a charge of 0, it has 4 Si at 2.52 to 2.87 Å, where Ge had 4 Si at 2.40 Å, and lies 1.0 Å off the site.", "The defect's own relaxation in HSE06 gained 0.01 eV at +2, 0.01 eV at 0, 0.02 eV at −1, 0.01 eV at −2, 0.02 eV at −3 and 0.02 eV at −4.", "Where Zr has a partly filled d or f shell, its levels are less sure, since its starting structures and spins come from semilocal functionals, and a hybrid too can misplace such a shell."], "on DD-RSH-CAM": ["Our DFT code then relaxed the perfect cell and seven of the defect's structures in DD-RSH-CAM, on the same lattice. The perfect cell's atoms hardly moved. The valence-band top is the perfect cell's highest level, moved by DD-RSH-CAM's step from its k-point to the true top, and the gap of 1.0 eV is DD-RSH-CAM's by our DFT code. DD-RSH-CAM's share of exact exchange falls from 100% at short range to 8% at long range, which is the inverse of the crystal's electronic permittivity, and is half way between at 0.4 Å.", "At each structure's end our DFT code searched for a lower electronic state, with the net spin free. The atoms were held in that search, so it can miss a state that is lower only once they have moved. For the states that count it found none more than 0.03 eV lower.", "With r²SCAN, VASP also relaxed the states that are stable or nearly so in a larger supercell, of 128 atoms whose images lie 15.7 Å apart, and corrected them likewise. That changed their energies by +0.85 eV at +2 and +0.31 eV at 0. In that cell they and the perfect crystal were last relaxed with four k-points in place of one, which by itself changed their energies by up to 0.43 eV. DD-RSH-CAM wasn't run in that cell, and its energies at those charges are given the same changes. Any other charge takes the change of the nearest one that was repeated.", "The defect is neutral at every Fermi level, with no level found in the gap. No positive state was found to be stable in the gap (though the crossing (+2/0) lies only 0.41 eV inside the valence band). No negative state was found to be stable in the gap (though the crossing (0/−2) lies only 0.08 eV inside the conduction band).", "Counting from the valence-band top, the study from r²SCAN's energies, in HSE06's gap of 1.1 eV, has no level in the gap.", "At a charge of 0, it has 4 Si at 2.52 to 2.85 Å, where Ge had 4 Si at 2.40 Å, and lies 1.0 Å off the site.", "The defect's own relaxation in DD-RSH-CAM gained 0.02 eV at +2, 0.01 eV at 0, 0.02 eV at −1, 0.02 eV at −2, 0.02 eV at −3 and 0.03 eV at −4.", "Where Zr has a partly filled d or f shell, its levels are less sure, since its starting structures and spins come from semilocal functionals, and a hybrid too can misplace such a shell."]}, "run_times": ["HSE06 single point, with a search for lower states, in our DFT code (54 atoms): 113 s on 8 vCPUs (AMD EPYC).", "HSE06 relaxation, with a search for lower states, in our DFT code, 8 runs (54 atoms): 66 to 770 s each on 8 vCPUs (AMD EPYC).", "HSE06 band edges of the host in our DFT code (2 atoms): 5 s on 16 vCPUs (AMD EPYC).", "DD-RSH-CAM single point, with a search for lower states, in our DFT code (54 atoms): 104 s on 8 vCPUs (AMD EPYC).", "DD-RSH-CAM relaxation, with a search for lower states, in our DFT code, 8 runs (54 atoms): 64 to 928 s each on 8 vCPUs (AMD EPYC).", "DD-RSH-CAM band edges of the host in our DFT code (2 atoms): 7 s on 16 vCPUs (AMD EPYC).", "HSE06 single point of a reference in our DFT code, 2 runs (2 atoms): 16 to 18 s each on 8 vCPUs (AMD EPYC).", "r²SCAN single point, with a search for lower states, in our DFT code, 2 runs (54 atoms): 35 to 64 s each on 8 vCPUs (AMD EPYC).", "r²SCAN single point of a reference in our DFT code, 2 runs (2 atoms): 4 to 13 s each on 8 vCPUs (AMD EPYC, Intel Xeon)."]}